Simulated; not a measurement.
{"formula": "KBaGaF6", "space_group": "P312", "property": "orbital make-up of the electronic states", "method": {"name": "r²SCAN, with Löwdin's projections of the states", "program": "our DFT code", "known_error": "In our tests on 61 crystals, our DFT code and VASP agreed within 0.05 eV on a centre and 1 point on a share nine times in ten, but another choice of orbitals often changes a share by 10 to 60% of itself, and typically moves a centre by 0.1 eV, or by 0.3 for an early metal's d and 0.7 for a metal's p."}, "notes": ["Our DFT code projects the states on free atoms' orbitals, made orthogonal by Löwdin's method, and our own script averages over energy, so counts and shares are approximate.", "A shell's centre is the mean energy of the middle 80% of its filled states, over all its element's atoms, and its marks are the means around their 10% and 90% points. Its count includes its share of the bonds, so a formally empty shell has one too.", "What a shell has below the lowest energy that is counted, as in the 2s bands of N, O and F, is left out, so its count can be short.", "Energies are from the valence-band top, and states are counted down to −12 eV, or −17 for K 3p, Ba 5p and Ga 4s. A shell may have gaps between its marks, so its centre is a mean and needn't be a level. Weight in a distant band can pull a mark far out, and the centre too.", "The shares of the highest filled and the lowest empty state are means over any states that are degenerate with them. Those within 0.3 eV can differ, since a flatter band nearby can outweigh that state.", "The empty d shell of Ba is projected on for the shares, and not for the counts.", "The d shell of Ba is wide enough to take in part of the neighbours' states, so its weight in the filled states can be too high.", "These states are calculated without spin–orbit coupling, which would split Ba 5p.", "The remaining notes are on the crystal's structure and ground state.", "The gap of a halide in r²SCAN is typically 25 to 35% too narrow, by our tests."], "caution": "Some of these results are doubtful; see the notes after them.", "structure": {"cell": {"a": 5.949, "c": 5.185}, "sites": [["K", "1a", 0, 0, 0], ["Ba", "1d", "1/3", "2/3", 0.5], ["Ga", "1e", "2/3", "1/3", 0], ["F", "6l", 0.413, 0.0631, 0.7887]], "relaxed_in": "r²SCAN", "starting_structure": "a calculated one from the Alexandria database"}, "values": {"filled_shells": {"K 3p": {"electrons_per_atom": 6.0, "centre_eV": -9.04, "lower_mark_eV": -9.1, "upper_mark_eV": -8.9}, "Ba 5p": {"electrons_per_atom": 5.9, "centre_eV": -8.58, "lower_mark_eV": -8.7, "upper_mark_eV": -7.6}, "Ga 4s": {"electrons_per_atom": 0.4, "centre_eV": -4.26, "lower_mark_eV": -4.4, "upper_mark_eV": -4.2}, "Ga 4p": {"electrons_per_atom": 0.5, "centre_eV": -2.41, "lower_mark_eV": -2.9, "upper_mark_eV": -1.8}, "F 2p": {"electrons_per_atom": 5.7, "centre_eV": -0.99, "lower_mark_eV": -2.9, "upper_mark_eV": -0.1}}, "shares_within_0.3_eV_of_the_valence_band_top_percent": {"F 2p": 99, "the rest": 1}, "shares_within_0.3_eV_of_the_conduction_band_bottom_percent": {"Ga 4s": 9, "F 2p": 4, "Ba 5d": 1, "the rest": 86}, "shares_of_the_highest_filled_state_percent": {"F 2p": 98, "the rest": 2}, "shares_of_the_lowest_empty_state_percent": {"Ga 4s": 8, "F 2p": 3, "the rest": 89}}, "ground_state": {"method": "r²SCAN", "program": "our DFT code", "energy_above_hull_meV_per_atom": 72, "magnetic_order": "none"}, "notes_on_the_results": {"notes": ["The highest energy at which K 3p holds most of the states is −8.98 eV, and the next band begins 0.25 eV above that. The highest energy at which Ba 5p holds most of the states is −8.48 eV, and the next band begins 4.00 eV above that.", "The rest of the states lies in shells that aren't named, such as most elements' outer s, or in no orbital, as between the atoms. At the conduction-band bottom it is so large that the named shells are a poor description. Most metals' empty p shells aren't projected on, so their neighbours' counts and shares take in part of that weight."]}, "run_times": {"this_property": ["Our DFT code, r²SCAN single point with density of states, 2 runs (9 atoms, 5×5×5 k-mesh, 11×11×11 k-mesh for the density of states): 22 to 23 s each on 16 vCPUs (Intel Xeon).", "Of these, the runs added for the analysis of the shells (methods run: r²SCAN) used 6.1 vCPU-minutes.", "Of these, the runs added for the analysis of the band edges (methods run: r²SCAN) used 5.9 vCPU-minutes.", "A calculation may also rest on runs that weren't added for it."]}}